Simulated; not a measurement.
{"formula": "Ga7AlAs8", "space_group": "F-43m", "property": "point defect", "of": {"defect": "interstitial Ga"}, "method": {"name": "HSE06 supercell at one k-point, with the atoms relaxed from where r²SCAN left them after a search in PBEsol, and corrected for its size, with r²SCAN's changes of energy in a larger supercell of 128 atoms", "program": "VASP 6.6.1, with our DFT code for the band gap and the permittivities, and pydefect 0.10.1 for the correction", "known_error": "This sort of defect wasn't checked systematically, but donors' levels deeper than 0.1 eV were 0.3 eV from measured ones on average, and anion vacancies' 0.5 eV; those tests had no larger supercell and no relaxation in the hybrid."}, "notes": ["Only its likeliest places were calculated, so a lower one may have been missed. Only the nearest neighbours are listed, so longer bonds may be left out.", "A shallow level's depth isn't the hybrid's own, since the model takes its mass and permittivity from the study in r²SCAN."], "caution": "Some of these results are doubtful; see the notes after them.", "values": {"host_band_gap_eV": 1.46, "stable_charges": [3, 1, 0], "further_charges_may_be_stable": true, "transition_levels": [{"charges": "+3/+1", "above_valence_band_eV": 0.04, "below_conduction_band_eV": 1.42}, {"charges": "+1/0", "above_valence_band_eV": 1.46, "below_conduction_band_eV": 0.0, "kind": "shallow donor"}]}, "structure": {"cell": {"a": 11.337}, "sites": [["Ga", "4a", 0, 0, 0], ["Ga", "24g", 0.0002, 0.25, 0.25], ["Al", "4b", 0.5, 0.5, 0.5], ["As", "16e", 0.3751, 0.3751, 0.3751], ["As", "16e", 0.875, 0.875, 0.875]], "relaxed_in": "r²SCAN", "starting_structure": "an ordered model of a disordered alloy, made by putting other elements into a structure from the Materials Project or the Crystallography Open Database and relaxing it with the learned potential PET-OMat"}, "ground_state": {"method": "r²SCAN", "program": "our DFT code", "energy_above_hull_meV_per_atom": 1, "magnetic_order": "none"}, "notes_on_the_results": {"notes": ["Charges from +3 to −1 were calculated, in a supercell of 64 atoms whose images lie 11.3 Å apart. There, at one mean-value k-point, away from Γ, VASP relaxed 34 defect structures with PBEsol, and then, with r²SCAN, the best at each charge that the defect held. A relaxation stops, often at its first step in the second functional, once it is predicted to gain under 4 meV more in the first or 8 meV in the second, and that gain is counted. One that runs out of steps may have up to 50 meV left. The size correction (after Kumagai and Oba) uses a static permittivity of 13.1.", "VASP then relaxed the perfect cell and five of the defect's structures in HSE06, on the same lattice. The perfect cell's atoms hardly moved. The valence-band top is the perfect cell's highest level, moved by r²SCAN's step from its k-point to the true top, and the gap of 1.5 eV is HSE06's by our DFT code.", "With r²SCAN, VASP also relaxed the states that are stable or nearly so in a larger supercell, of 128 atoms whose images lie 16.0 Å apart, and corrected them likewise. That changed their energies by 0.00 eV at +2, −0.02 eV at +1 and +0.24 eV at 0. HSE06 wasn't run in that cell, and its energies at those charges are given the same changes.", "As the Fermi level rises through the gap, the defect's charge goes from +3 to +1, then 0. (+3/+1) lies 0.04 eV above the valence-band top and 1.42 eV below the conduction-band bottom. It takes more than one electron at once, but there the charge +2 lies 0.00 eV higher, so near that a negative U isn't shown. (+1/0) is shallow: no deeper state of its electron was found, and a hydrogen-like model with a calculated band mass of 0.082 free-electron masses binds it by under 0.01 eV. No negative state was found to be stable in the gap (though the crossing (+1/−1) lies only 0.28 eV inside the conduction band).", "Counting from the valence-band top, the study from r²SCAN's energies, in the same gap, has (+1/0) shallow, under 0.01 eV from the conduction-band bottom by a hydrogen-like model.", "At a charge of +3, it has 4 As at 2.49 Å, 5 Ga at 2.95 to 2.99 Å and 1 Al at 2.97 Å. At a charge of +1, it has 1 Al at 2.62 Å, 3 Ga at 2.64 Å and 6 As at 2.80 to 2.94 Å.", "At a charge of −1 it can rearrange, but the best such structure that was found misses being stable by 0.56 eV where it comes nearest: it has 3 Ga at 2.56 to 2.62 Å, 1 Al at 2.61 Å and 6 As at 2.81 to 2.95 Å.", "The defect's own relaxation in HSE06 gained 0.00 eV at +3, 0.01 eV at +2, 0.01 eV at +1, 0.00 eV at 0 and 0.00 eV at −1.", "That near the valence-band top, and at so high a charge, (+3/+1) may not lie in the gap at all, given the error of the correction for the cell's size.", "The remaining notes are on the crystal's structure and ground state.", "At its size, the gap in r²SCAN is typically 20 to 40% too narrow, by our tests, and can be under half the real one."]}, "run_times": {"this_property": ["Our DFT code, r²SCAN single point (16 atoms, 3×3×3 k-mesh): 10 s on 4 vCPUs (AMD EPYC).", "Our DFT code, HSE06 single point (16 atoms, 4×4×4 k-mesh): 46 s on 16 vCPUs (AMD EPYC).", "Our DFT code, r²SCAN single point with band energies (16 atoms, 4×4×4 k-mesh, bands at 4 k-points): 15 s on 4 vCPUs (AMD EPYC).", "Our DFT code, r²SCAN DFPT Γ-point phonons, permittivity and Born charges with their ground state (16 atoms, 4×4×4 k-mesh, 7×7×7 k-mesh for the density and further k-points of its own for the field's response): 89 s on 16 vCPUs (AMD EPYC).", "pydefect, finite-size charge corrections, 41 runs: 1 to 3 s each on 4 vCPUs, summing to 77 s.", "Its runs, timed or not, include those on the perfect crystal, and the semilocal search for the defect's structures."]}}